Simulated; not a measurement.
{"material": "amorphous Nb₀.₈Y₀.₂O₂.₃ on Si", "family": "amorphous insulators on silicon, germanium and other cubic channels", "design": {"channel": "Si", "host": "Nb", "guest": "Y", "share": 0.2, "nitrogen": 0}, "what": "one cell of amorphous Nb₀.₈Y₀.₂O₂.₃", "formula": "Nb24Y6O69", "method": "Quenched from the melt with the learned potential PET-MAD, which also gave the vibrations, and relaxed with its cell in r²SCAN (our DFT code). The gap with vibrations is from one snapshot, so its difference from the gap at rest is noisy. A gap is at Γ. It passes over one filled level for every 20 anions, and up to as many empty ones that are spread over fewer than ten atoms. The number of empty levels that are passed over is 1 in r²SCAN, 1 in HSE06, and in dielectric-dependent PBE0 0 at rest and 2 in the snapshot. So those four gaps may not all end on the same level. With no empty level passed over in each, and the same filled ones, the gaps would be 3.53, 4.56, 5.33 and 5.19 eV. Our DFT code is version 0.2.0, and VASP is version 6.6.1, in our patched build r10. PET-MAD gives forces in two ways, as the gradient of its energy and by a quicker direct prediction, which needn't agree with it. This cell was quenched with the gradient, and the glasses in the method's own check against measurements with the direct forces. The optical permittivity is from r²SCAN in VASP.", "check_against_measurements": {"summary": "This method failed its check, against internal photoemission from one group on 12 channels and photoemission from seven groups on silicon. Between channels, a change in the insulator's conduction edge over the channel's valence edge was 0.68 eV off (root mean square), where 0.5 was allowed and predicting no change gives 0.70. A change of insulator was 0.69 eV off for electrons, against 0.64, and 0.87 for holes, against 0.92. Without silica, both were about twice as far off as predicting no change. Against internal photoemission, the conduction edges of insulators other than silica lay 0.5 eV too low on silicon, on average, and 0.5 eV too high on germanium. Barriers for holes were 0.7 eV too high on average, and Al₂O₃'s and HfO₂'s on silicon 0.9 to 2.3 eV too high. Nine of the alloy channels weren't compared, SiGe among them. The channel's gap, which the barrier for electrons subtracts, is unchecked, as are the density, the permittivity and the bonds.", "properties": {}}, "caveats": ["By our own rule, a cell is partly crystallised if its cations' strongest Bragg peak is over half a perfect crystal's. Glassy ones have 0.15 to 0.4 of it, and some lie between.", "The hybrid's gaps of these glasses can miss those of real films by about 2 eV either way. Silica's is 9.9 eV against a measured 8.9 (Afanas'ev and Stesmans, 2000)."], "quench_ps": 13.8, "partly_crystallised": false, "density_g_cm3": 4.06, "optical_permittivity_zz": 3.989, "gap_ev": {"r2scan": 3.587, "hse06": 4.635, "dielectric_dependent_pbe0": 5.334, "dielectric_dependent_pbe0_with_vibrations": 5.372}, "cations": {"Nb": {"anions_around": 5.208, "median_bond_angstrom": 1.932}, "Y": {"anions_around": 6.667, "median_bond_angstrom": 2.32}}, "largest_force_left_ev_angstrom": 0.045, "structure_from_learned_potential": {"lattice_angstrom": [[11.679, 0.0, 0.0], [0.0, 11.679, 0.0], [0.0, 0.0, 11.679]], "sites_fractional": [["Nb", 0.2525, 0.7425, 0.2794], ["O", 0.4893, 0.8053, 0.4708], ["O", 0.0835, 0.8939, 0.6432], ["O", 0.5461, 0.1932, 0.6393], ["Nb", 0.4663, 0.4742, 0.5026], ["Nb", 0.9763, 0.8987, 0.1995], ["Y", 0.6933, 0.2411, 0.4519], ["Nb", 0.6283, 0.173, 0.1192], ["O", 0.9904, 0.3663, 0.643], ["O", 0.9648, 0.15, 0.9905], ["O", 0.3936, 0.6872, 0.2934], ["Nb", 0.8117, 0.4108, 0.9897], ["O", 0.4728, 0.2155, 0.0859], ["O", 0.2198, 0.6464, 0.1362], ["O", 0.1354, 0.3437, 0.0079], ["Y", 0.7583, 0.6224, 0.54], ["Nb", 0.524, 0.3373, 0.7903], ["O", 0.3906, 0.2692, 0.8648], ["Nb", 0.2542, 0.0296, 0.1367], ["O", 0.5337, 0.4544, 0.884], ["O", 0.2044, 0.8325, 0.9214], ["O", 0.3521, 0.442, 0.3855], ["O", 0.1678, 0.3721, 0.5006], ["O", 0.6178, 0.7932, 0.9744], ["O", 0.3853, 0.9835, 0.0286], ["Nb", 0.3524, 0.8676, 0.5361], ["O", 0.76, 0.4156, 0.5445], ["O", 0.181, 0.6193, 0.3799], ["Y", 0.5553, 0.6027, 0.9996], ["Nb", 0.1775, 0.4651, 0.3693], ["Nb", 0.9922, 0.7784, 0.6795], ["O", 0.1665, 0.5792, 0.9462], ["O", 0.8269, 0.8275, 0.2077], ["O", 0.5793, 0.1767, 0.8557], ["Nb", 0.3984, 0.1353, 0.5876], ["Nb", 0.53, 0.8824, 0.0614], ["O", 0.2796, 0.009, 0.5892], ["Nb", 0.4358, 0.124, 0.9285], ["O", 0.3986, 0.1763, 0.4409], ["O", 0.2111, 0.408, 0.2212], ["Nb", 0.2707, 0.7075, 0.9802], ["O", 0.9117, 0.8566, 0.8022], ["O", 0.4164, 0.7487, 0.0444], ["O", 0.112, 0.6666, 0.7059], ["O", 0.5727, 0.5858, 0.4729], ["O", 0.0119, 0.4584, 0.3484], ["Nb", 0.8649, 0.4593, 0.2867], ["O", 0.939, 0.9124, 0.0342], ["O", 0.7834, 0.5781, 0.3497], ["O", 0.3409, 0.587, 0.5764], ["O", 0.0741, 0.0311, 0.8481], ["O", 0.8041, 0.3225, 0.3234], ["Y", 0.5853, 0.6885, 0.3046], ["O", 0.717, 0.2873, 0.0487], ["O", 0.9061, 0.9892, 0.3203], ["Nb", 0.216, 0.4766, 0.0645], ["Nb", 0.1512, 0.3389, 0.6615], ["O", 0.0727, 0.7907, 0.2478], ["O", 0.4816, 0.9824, 0.5683], ["O", 0.2865, 0.8804, 0.1962], ["O", 0.8958, 0.3742, 0.8639], ["O", 0.7327, 0.5347, 0.9558], ["O", 0.6868, 0.0297, 0.4302], ["O", 0.2511, 0.8366, 0.4203], ["O", 0.7272, 0.0559, 0.1816], ["O", 0.894, 0.4582, 0.1248], ["Nb", 0.6995, 0.1344, 0.7297], ["O", 0.8023, 0.078, 0.8454], ["Nb", 0.9287, 0.9896, 0.8981], ["Nb", 0.1016, 0.2011, 0.9393], ["O", 0.7055, 0.8141, 0.4053], ["Nb", 0.6259, 0.8908, 0.5361], ["O", 0.9082, 0.7393, 0.5568], ["Nb", 0.7504, 0.9446, 0.2987], ["O", 0.2388, 0.1255, 0.9904], ["O", 0.582, 0.0374, 0.0153], ["O", 0.3637, 0.4839, 0.0393], ["Y", 0.4188, 0.2801, 0.2845], ["O", 0.5959, 0.2156, 0.2694], ["O", 0.3546, 0.6483, 0.8439], ["Y", 0.2233, 0.9517, 0.767], ["O", 0.2194, 0.4613, 0.7329], ["O", 0.0971, 0.0163, 0.1618], ["O", 0.7915, 0.1994, 0.6189], ["O", 0.384, 0.0459, 0.8001], ["O", 0.5851, 0.8683, 0.21], ["O", 0.3082, 0.7948, 0.6731], ["O", 0.5933, 0.5783, 0.1674], ["Nb", 0.2676, 0.6205, 0.7096], ["O", 0.6657, 0.7699, 0.6227], ["O", 0.5436, 0.3531, 0.435], ["Nb", 0.833, 0.3973, 0.6865], ["O", 0.2815, 0.2351, 0.643], ["O", 0.3029, 0.1359, 0.2349], ["O", 0.6781, 0.9942, 0.664], ["O", 0.1069, 0.2404, 0.7861], ["O", 0.4744, 0.4184, 0.6552], ["O", 0.8323, 0.5511, 0.7032], ["O", 0.6941, 0.3289, 0.7654]]}, "structure_after_r2scan": {"lattice_angstrom": [[11.701, -0.016, -0.026], [-0.016, 11.5, -0.038], [-0.026, -0.038, 11.756]], "sites_fractional": [["Nb", 0.2523, 0.7436, 0.2784], ["O", 0.4863, 0.8069, 0.4724], ["O", 0.0772, 0.8915, 0.6484], ["O", 0.5545, 0.1952, 0.6332], ["Nb", 0.4603, 0.4761, 0.5018], ["Nb", 0.9742, 0.8991, 0.2037], ["Y", 0.6908, 0.2428, 0.4572], ["Nb", 0.6326, 0.1738, 0.1225], ["O", 0.9935, 0.3634, 0.6474], ["O", 0.9634, 0.1527, 0.9883], ["O", 0.3929, 0.6867, 0.2927], ["Nb", 0.8156, 0.4091, 0.9877], ["O", 0.4776, 0.217, 0.089], ["O", 0.2202, 0.6519, 0.1313], ["O", 0.1363, 0.3461, 0.9915], ["Y", 0.7569, 0.6218, 0.5374], ["Nb", 0.5258, 0.3399, 0.7874], ["O", 0.3943, 0.271, 0.8663], ["Nb", 0.2506, 0.0327, 0.1337], ["O", 0.5332, 0.4611, 0.8778], ["O", 0.2097, 0.8421, 0.9219], ["O", 0.3463, 0.4369, 0.3826], ["O", 0.1628, 0.3711, 0.4989], ["O", 0.6241, 0.7949, 0.9821], ["O", 0.39, 0.9903, 0.0364], ["Nb", 0.3501, 0.8678, 0.5387], ["O", 0.7582, 0.4169, 0.5491], ["O", 0.1808, 0.6195, 0.378], ["Y", 0.5584, 0.6039, 0.0002], ["Nb", 0.1729, 0.4635, 0.3661], ["Nb", 0.9861, 0.7731, 0.6813], ["O", 0.1685, 0.5852, 0.942], ["O", 0.8247, 0.8232, 0.2151], ["O", 0.5803, 0.1766, 0.8517], ["Nb", 0.4068, 0.1357, 0.5805], ["Nb", 0.5337, 0.8849, 0.0662], ["O", 0.2805, 0.0138, 0.5896], ["Nb", 0.4405, 0.1246, 0.9289], ["O", 0.412, 0.1591, 0.4315], ["O", 0.1963, 0.4159, 0.2142], ["Nb", 0.2741, 0.7144, 0.98], ["O", 0.9078, 0.8498, 0.8066], ["O", 0.4211, 0.7514, 0.0436], ["O", 0.109, 0.6622, 0.7043], ["O", 0.5682, 0.5861, 0.472], ["O", 0.0062, 0.4618, 0.3523], ["Nb", 0.8621, 0.4578, 0.2862], ["O", 0.9295, 0.9104, 0.0405], ["O", 0.7769, 0.5759, 0.3488], ["O", 0.3358, 0.5863, 0.576], ["O", 0.0658, 0.0235, 0.8522], ["O", 0.8038, 0.3197, 0.3272], ["Y", 0.585, 0.6851, 0.3032], ["O", 0.7201, 0.2868, 0.0474], ["O", 0.9057, 0.9904, 0.3247], ["Nb", 0.2138, 0.4787, 0.0584], ["Nb", 0.1552, 0.3343, 0.6572], ["O", 0.0712, 0.7906, 0.2506], ["O", 0.4816, 0.9775, 0.584], ["O", 0.2836, 0.8806, 0.1922], ["O", 0.9009, 0.3734, 0.8622], ["O", 0.7353, 0.5337, 0.9546], ["O", 0.6848, 0.0288, 0.4337], ["O", 0.2535, 0.8407, 0.4185], ["O", 0.7277, 0.0527, 0.1852], ["O", 0.8937, 0.4549, 0.1253], ["Nb", 0.7031, 0.1366, 0.7305], ["O", 0.7997, 0.0774, 0.848], ["Nb", 0.9216, 0.984, 0.903], ["Nb", 0.0982, 0.1994, 0.9297], ["O", 0.7035, 0.8101, 0.4096], ["Nb", 0.6249, 0.8887, 0.5401], ["O", 0.9049, 0.7422, 0.555], ["Nb", 0.7503, 0.9428, 0.3038], ["O", 0.2317, 0.1233, 0.9875], ["O", 0.5874, 0.0396, 0.0151], ["O", 0.3622, 0.484, 0.0397], ["Y", 0.4235, 0.2783, 0.2835], ["O", 0.6004, 0.2161, 0.2714], ["O", 0.3535, 0.6517, 0.8424], ["Y", 0.2174, 0.959, 0.7648], ["O", 0.2197, 0.4572, 0.7336], ["O", 0.0943, 0.0146, 0.1607], ["O", 0.7978, 0.2031, 0.6239], ["O", 0.385, 0.0401, 0.8083], ["O", 0.5841, 0.8695, 0.2155], ["O", 0.3006, 0.7962, 0.6738], ["O", 0.5924, 0.573, 0.1664], ["Nb", 0.2647, 0.6209, 0.7105], ["O", 0.6629, 0.7661, 0.6257], ["O", 0.5389, 0.3529, 0.4347], ["Nb", 0.8384, 0.399, 0.6881], ["O", 0.2979, 0.2446, 0.6324], ["O", 0.2962, 0.1428, 0.2314], ["O", 0.6823, 0.9948, 0.663], ["O", 0.1213, 0.2195, 0.772], ["O", 0.4786, 0.4212, 0.6524], ["O", 0.8433, 0.5562, 0.7003], ["O", 0.6966, 0.3322, 0.7689]]}, "run_times": ["r²SCAN and HSE06 on the channel's crystal in our DFT code (8 atoms): 26 s on 16 vCPUs (Intel Xeon).", "melt and quench of the insulator on the channel with PET-MAD, 10 runs (216 atoms): 656 to 1,357 s each on 16 vCPUs (AMD EPYC, Intel Xeon).", "r²SCAN relaxation of the stack in our DFT code, 10 runs (216 atoms): 137 to 649 s each on 16 vCPUs (AMD EPYC, Intel Xeon).", "melt, quench and vibrations of the glass with PET-MAD, on its energy's gradient, 6 runs (99 atoms): 3,350 to 3,581 s each on 4 vCPUs (AMD EPYC).", "r²SCAN relaxation of the glass in our DFT code, 6 runs (99 atoms): 157 to 786 s each on 16 vCPUs (AMD EPYC, Intel Xeon).", "levels of the glass in our DFT code, once with HSE06 and twice with dielectric-dependent PBE0, 6 runs (99 atoms): 423 to 667 s each on 16 vCPUs (Intel Xeon)."]}